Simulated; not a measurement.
{"formula": "WMoSe4", "space_group": "P-6m2", "property": "self-trapping of a carrier as a small polaron", "of": {"carrier": "hole"}, "method": {"name": "r²SCAN+rVV10 supercell at one k-point, searched from several distortions in PBEsol, with the carrier's self-interaction avoided by taking its energy from an orbital of the distorted, neutral cell and its forces from a run with a twentieth of it", "program": "VASP 6.6.1, with our DFT code for the permittivities", "known_error": "In 34 cases in oxides and halides, of which only three were free holes, it agreed with measurement on whether a carrier traps itself."}, "notes": ["A starting distortion around a single atom was calculated for W, Se and Mo.", "The values leave out spin–orbit coupling."], "caution": "The crystal's structure or ground state is in some doubt; see the notes after the results.", "values": {"trapping_energy_eV": 0.0}, "structure": {"cell": {"a": 3.302, "c": 13.122}, "sites": [["W", "1a", 0, 0, 0], ["Mo", "1d", "1/3", "2/3", 0.5], ["Se", "2g", 0, 0, 0.3736], ["Se", "2h", "1/3", "2/3", 0.1269]], "relaxed_in": "r²SCAN+rVV10", "starting_structure": "a calculated one from the Alexandria database"}, "ground_state": {"method": "r²SCAN+rVV10", "program": "our DFT code", "energy_above_hull_meV_per_atom": 1, "magnetic_order": "none"}, "notes_on_the_results": {"notes": ["The supercell has 54 atoms, and its images lie 9.9 Å apart. In that cell, at one mean-value k-point, away from Γ, VASP relaxed eight starting distortions with PBEsol, in which none bound the hole, and then the likeliest of them with r²SCAN+rVV10. In r²SCAN+rVV10, at that k-point, the undistorted cell's highest filled orbital is 50% on W, 26% on Se and 23% on Mo, counting only what lies within spheres about the atoms.", "No self-trapped hole was found. From the likeliest starting structure it spread too far to count as localised in both functionals, even when the forces that it exerts on the atoms were artificially increased. So the trapping energy is given as 0. A large polaron, wider than the cell, isn't ruled out.", "The remaining notes are on the crystal's structure and ground state.", "At its size, the gap in r²SCAN+rVV10 is typically 20 to 40% too narrow, by our tests, and can be under half the real one."]}, "run_times": {"this_property": ["Our DFT code, r²SCAN single point, 2 runs (6 atoms): 7 s (98 k-points) and 10 s (363 k-points) on 4 vCPUs (AMD EPYC).", "Our DFT code, r²SCAN single point with band energies, 2 runs (6 atoms, 98 k-points): 7 s (bands at 70 k-points) and 16 s (bands at 18 k-points) on 4 vCPUs.", "Our DFT code, r²SCAN DFPT Γ-point phonons, permittivity and Born charges with their ground state (6 atoms, 300 k-points, further k-points of its own for the field's response): 34 s on 16 vCPUs (AMD EPYC)."]}}